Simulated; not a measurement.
{"formula": "Cd4BeSe5", "space_group": "I-4", "property": "point defect", "of": {"defect": "interstitial Se"}, "method": {"name": "HSE06 supercell at one k-point, with the atoms held where r²SCAN+rVV10 left them after a search in PBEsol, and corrected for its size", "program": "VASP 6.6.1, with our DFT code for the band gap and the permittivities, and pydefect 0.10.1 for the correction"}, "notes": ["Charges from +4 to −2 were calculated, in a supercell of 50 atoms whose images lie 11.0 Å apart. There, at one mean-value k-point, away from Γ, VASP relaxed 23 defect structures with PBEsol, and then, with r²SCAN+rVV10, the best at each charge that the defect held. A relaxation stops, often at its first step in the second functional, once it is predicted to gain under 4 meV more in the first or 8 meV in the second, and that gain is counted. One that runs out of steps may have up to 50 meV left. The size correction (after Kumagai and Oba) uses a static permittivity of 9.7 to 9.8 by axis.", "Each charge's spin was chosen at a k-point that splits degenerate levels, and in PBEsol unless another came close there, so a higher one may be the true one. Only its likeliest places were calculated, so a lower one may have been missed. Only the nearest neighbours are listed, so longer bonds may be left out.", "The remaining notes are on the crystal's structure and ground state.", "The gap in r²SCAN+rVV10 is typically 20 to 30% too narrow, by our tests."], "caution": "Some of these results are doubtful; see the notes after them.", "values": {"host_band_gap_eV": 1.97, "stable_charges": [2, 1, 0], "transition_levels": [{"charges": "+2/+1", "above_valence_band_eV": 0.33, "below_conduction_band_eV": 1.64}, {"charges": "+1/0", "above_valence_band_eV": 0.47, "below_conduction_band_eV": 1.5}]}, "structure": {"cell": {"a": 9.291, "c": 5.929}, "sites": [["Cd", "8g", 0.1036, 0.2903, 0.4995], ["Be", "2a", 0, 0, 0], ["Se", "2c", 0, 0.5, 0.25], ["Se", "8g", 0.085, 0.8198, 0.7844]], "relaxed_in": "r²SCAN+rVV10", "starting_structure": "a calculated one, made by putting other elements into a structure from the Materials Project or the Crystallography Open Database and relaxing it with the learned potential PET-OMat"}, "ground_state": {"method": "r²SCAN+rVV10", "program": "our DFT code", "energy_above_hull_meV_per_atom": 15, "magnetic_order": "none"}, "notes_on_the_results": {"notes": ["VASP then ran HSE06 on three of the defect's structures and on the perfect cell, with the atoms held. Those are the states that were stable in r²SCAN or might become so, and the hybrid hasn't tested any other charge. The valence-band top is the perfect cell's highest level, moved by r²SCAN's step from its k-point to the true top, and the gap of 2.0 eV is HSE06's by our DFT code.", "As the Fermi level rises through the gap, the defect's charge goes from +2 to +1, then 0. (+2/+1) lies 0.33 eV above the valence-band top and 1.64 eV below the conduction-band bottom. (+1/0) lies 0.47 eV above the valence-band top and 1.50 eV below the conduction-band bottom. No negative state was found to be stable in the gap.", "Counting from the valence-band top, the study from r²SCAN+rVV10's energies, in the same gap, has (+2/+1) at 0.20 eV; (+1/0) at 0.47 eV.", "At a charge of 0, it has 1 Se at 2.39 Å and 2 Cd at 2.55 to 2.87 Å, and one Se atom has moved 1.1 Å away from it. At a charge of +1, with one unpaired electron and 62% of the atoms' spin on two Se, it has 1 Se at 2.31 Å and 1 Cd at 2.66 Å, and one Se atom has moved 0.9 Å away from it. At a charge of +2, it has 2 Se at 2.37 to 2.43 Å, and one Cd atom has moved 1.0 Å away from it.", "The charge +1 is stable by only 0.07 eV, which is within this method's error, so it may not be stable at all."], "on_the_method": {"known_error": "This sort of defect wasn't checked systematically, but donors' levels deeper than 0.1 eV were 0.3 eV from measured ones on average, and anion vacancies' 0.5 eV."}}, "run_times": {"this_property": ["Our DFT code, r²SCAN single point, 2 runs (10 atoms): 8 s (32 k-points) and 23 s (160 k-points) on 4 vCPUs (AMD EPYC).", "Our DFT code, r²SCAN single point with band energies, 2 runs (10 atoms, 32 k-points): 9 s (bands at 3 k-points) and 19 s (bands at 42 k-points) on 4 vCPUs (AMD EPYC).", "Our DFT code, HSE06 single point (10 atoms, 45 k-points): 55 s on 16 vCPUs (AMD EPYC).", "Our DFT code, r²SCAN single point with band energies (10 atoms, 5×5×5 k-mesh, bands at 4 k-points): 18 s on 4 vCPUs (AMD EPYC).", "Our DFT code, r²SCAN DFPT Γ-point phonons, permittivity and Born charges with their ground state (10 atoms, 81 k-points, 192-point k-mesh for the density and further k-points of its own for the field's response): 1.8 min on 16 vCPUs (AMD EPYC).", "pydefect, finite-size charge corrections, 26 runs: 2 to 5 s each on 4 vCPUs (AMD EPYC), summing to 63 s.", "Its runs, timed or not, include those on the perfect crystal, and the semilocal search for the defect's structures."]}}